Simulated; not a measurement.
{"step": "Ga• + HF → Ga–F + H", "site": "a dangling bond on Ga, backed by two Sb and one O", "place": "0.2 Å into the GaSb from interface 1, the upper cation-terminated (001) face of GaSb under Al₂O₃", "stack": "Al₂O₃ on Ga-terminated GaSb(001)", "series": ["a molecule that passivates one dangling bond and frees an H atom (at H94, a dangling bond on Ga, backed by two Sb and one O) in a stack of Al₂O₃ on Ga-terminated GaSb(001), by the molecule"], "model": "The clean cell has 256 atoms and is 12.3 × 12.3 Å in the plane. It repeats 16 Å of GaSb and 12 Å of amorphous Al₂O₃, with no vacuum. The cell is a periodic stack of 16 Å of GaSb(001), at its own r²SCAN lattice in the plane, and 12 Å of amorphous Al₂O₃, of about 3.1 g/cm³. The channel's two faces have 34 Ga–O and 3 Ga–H bonds. Three of the crystal's own bonds beside them have opened. The film has just enough oxygen to close every shell. The learned potentials NEP89 and PET-MAD melted the film and cooled it over about 110 ps, with restraints that kept the faces' chosen bonds, the layers and a small dipole, and kept it from crystallising. It was chosen from several such quenches for a clean gap and a weak field in the channel, in r²SCAN. r²SCAN made and undid 12 defects in it, to let it settle, and relaxed its atoms and its period. A real interface has many local structures, and this is only one model.", "method": "Plane-wave PAW DFT in our DFT code, with waves that fade out about a cutoff of 510 eV and end at 561, the one k-point (¼, ¼, ¼) and 0.01 eV of Gaussian smearing. A model of springs sketched routes for this step, with its possible partners and the sides from which they meet. PET-MAD and another learned potential followed those, and proposed 4 routes. The meta-GGA r²SCAN took a single point at each one's top, and relaxed the ends of each, with all atoms free in a fixed lattice. It ran a climbing-image nudged elastic band of five inner images on 1 of them. The screened hybrid HSE06 then relaxed that route's ends and band again. The values in the double range-separated hybrid HISS and the long-range corrected hybrid LC-ωPBE are single points on HSE06's structures. The values in r²SCAN+rVV10 and the GGA RPBE are single points on r²SCAN's structures. The periodic images of each stage's fitted dipole are removed by this study's own model of layered dielectrics. Every functional's start, top and end were solved with a search for lower electronic states. This is one step at one site of one model, and another mechanism can be lower. The energies have no vibrations, tunnelling or temperature.", "known_errors": "Against 10 measured activation energies of H₂'s reaction with dangling bonds and of the H's loss, with zero-point terms, HSE06 was 0.35 eV off on average (16% of their size). That missed our marks, but beat predicting no change between like cases. The others' mean misses were: HISS 0.36 eV (17%), r²SCAN 0.39 eV (18%). At the Si and Ge of a channel, its barriers counted from H₂ in the gas were on average 0.33 eV too low (21%), and its energies to free an H atom 0.48 eV too high (18%). Some of the measured barriers count from H₂ dissolved in the oxide, which could move that first error by 0.1 eV (6%) either way. Those are all in Si, SiGe, SiC or SiO₂, and no other material's, passivant's or step's energy was checked. In 162 cases drawn at random, a wider search from another seed found a top over 0.1 eV lower in r²SCAN for 11, by up to 1.05 eV (65% of its barrier). In 124 cases, VASP's r²SCAN barrier on the same structures differed by 0.01 eV on average (0.9%). A site alone was relaxed once from the clean stack's structure, with no search for lower forms. ", "notes": ["In HSE06 and r²SCAN the H that is given off ends bonded to Ga85, and not as a free atom.", "In HSE06 and r²SCAN the program warned that an end may lie above its minimum, which would make the barrier from it too low.", "In HSE06 the path from the end has to climb at least 1.44 eV out of a well past the top, which is more than its barrier. So no rate is given that way.", "In HSE06 the path passes a well of at least 1.44 eV, so it is more than one step, and only one of its tops was climbed.", "In HSE06 the path dips at least 0.86 eV under its start on that side of the top, so the barrier from that dip is higher.", "In r²SCAN the path from the start has to climb at least 1.03 eV out of a well past the top, which is more than its barrier. So no rate is given that way.", "In r²SCAN the top still has the start's bonds unstretched. They change between other images, where a top of their own wasn't climbed, and could be higher.", "In r²SCAN the path passes a well of at least 1.03 eV, so it is more than one step, and only one of its tops was climbed.", "In r²SCAN the path dips at least 0.65 eV under its start on that side of the top, so the barrier from that dip is higher.", "In r²SCAN the path dips at least 0.68 eV under its end on that side of the top, so the barrier from that dip is higher.", "In r²SCAN another route's start, with the reactants placed otherwise, lies 0.16 eV under this one's, so the barrier from there is that much higher.", "In r²SCAN another route's end, with the products placed otherwise, lies 0.55 eV under this one's, so the barrier from there is that much higher."], "conventions": "The reaction energy is the end's less the start's. Each is this route's own local minimum, with the reactants or the products side by side, and their lowest form can lie well under it. Atoms keep their numbers in the clean stack, but for added ones and the site's own H, which follow those, and z runs across the layers. Each near atom is given in one periodic image, so a bond may cross the cell's edge. An IAO charge is an atom's charge in our DFT code's intrinsic atomic orbitals.", "bonds_in_HSE06": {"broken": ["Sb74–Ga85", "O89–Al173", "F257–H258"], "formed": ["Ga82–F257", "Ga85–H258", "Al119–F257"]}, "barrier_eV": {"HSE06": 0.7, "HISS": 0.64, "LC-ωPBE": 0.52, "r²SCAN": 0.72, "r²SCAN+rVV10": 0.74, "RPBE": 0.83}, "reverse_barrier_eV": {"HSE06": 0.89, "HISS": 1.08, "LC-ωPBE": 1.3, "r²SCAN": 0.98, "r²SCAN+rVV10": 0.95, "RPBE": 0.61}, "reaction_energy_eV": {"HSE06": -0.19, "HISS": -0.44, "LC-ωPBE": -0.77, "r²SCAN": -0.26, "r²SCAN+rVV10": -0.21, "RPBE": 0.21}, "eV over the neutral dangling bond alone and HF in the gas": {"start": {"HSE06": 0.03, "HISS": 0.0, "LC-ωPBE": 0.01, "r²SCAN": -0.17, "r²SCAN+rVV10": -0.34, "RPBE": 0.41}, "top": {"HSE06": 0.73, "HISS": 0.64, "LC-ωPBE": 0.54, "r²SCAN": 0.55, "r²SCAN+rVV10": 0.4, "RPBE": 1.24}, "end": {"HSE06": -0.16, "HISS": -0.44, "LC-ωPBE": -0.76, "r²SCAN": -0.43, "r²SCAN+rVV10": -0.55, "RPBE": 0.62}}, "eV over the neutral passivated site alone and a free H atom": {"start": {"HSE06": -0.76, "HISS": -0.56, "LC-ωPBE": -0.27, "r²SCAN": -0.86, "r²SCAN+rVV10": -0.96, "RPBE": -0.94}, "top": {"HSE06": -0.06, "HISS": 0.08, "LC-ωPBE": 0.25, "r²SCAN": -0.14, "r²SCAN+rVV10": -0.22, "RPBE": -0.11}, "end": {"HSE06": -0.95, "HISS": -1.0, "LC-ωPBE": -1.04, "r²SCAN": -1.12, "r²SCAN+rVV10": -1.17, "RPBE": -0.72}}, "reaction_energy_between_the_separated_parts_eV": {"HSE06": 0.79, "HISS": 0.56, "LC-ωPBE": 0.28, "r²SCAN": 0.69, "r²SCAN+rVV10": 0.62, "RPBE": 1.35}, "agreement_of_the_functionals": {"spread_of_the_barrier": "0.31 eV, or 44% of HSE06's barrier", "all_give_the_reaction_energy_one_sign": false}, "paths": {"HSE06": {"distance_along_it_angstrom": [0.0, 3.01, 5.85, 8.34, 10.59, 11.96, 14.01], "uncorrected_energy_eV": [0.0, -0.59, 0.58, -0.86, 0.7, 0.6, -0.2], "lengths_angstrom": {"Sb74–Ga85": [2.68, 2.66, 2.69, 2.69, 2.68, 2.69, 3.43], "Ga82–F257": [3.12, 2.05, 2.66, 1.92, 1.88, 1.82, 1.85], "Ga85–H258": [3.2, 3.48, 3.2, 3.17, 2.72, 2.99, 1.56], "O89–Al173": [2.04, 2.01, 2.05, 2.12, 2.35, 2.15, 2.83], "Al119–F257": [5.2, 2.96, 2.94, 1.92, 1.95, 2.09, 1.93], "F257–H258": [0.97, 2.31, 0.96, 2.37, 2.43, 2.99, 3.43]}}, "r²SCAN": {"distance_along_it_angstrom": [0.0, 3.08, 5.5, 8.38, 11.48, 13.22, 15.47], "uncorrected_energy_eV": [0.0, -0.65, 0.72, -0.94, -0.07, 0.09, -0.26], "lengths_angstrom": {"Sb74–Ga85": [2.67, 2.66, 2.69, 2.68, 2.98, 2.72, 3.38], "Ga82–F257": [3.18, 2.02, 2.72, 1.95, 1.85, 1.86, 1.85], "Ga85–H258": [3.21, 3.45, 3.2, 3.31, 1.62, 2.92, 1.55], "O89–Al173": [2.03, 2.03, 2.06, 2.05, 2.61, 2.08, 2.77], "Al119–F257": [5.3, 2.92, 2.89, 2.47, 1.95, 1.99, 1.94], "F257–H258": [0.97, 2.31, 0.95, 2.64, 3.21, 2.77, 3.39]}}}, "hydrogen's_vibrations_in_r²SCAN": {"moving_atoms_with_all_others_held": ["H258"], "harmonic_modes_per_cm": {"start": [905, 942, 2913], "top": ["385i", 686, 3325], "end": [489, 594, 1906]}, "zero_point_energy_to_add_eV": {"barrier": {"H": -0.046, "D": -0.033}, "reverse_barrier": {"H": 0.063, "D": 0.045}, "reaction_energy": {"H": -0.11, "D": -0.078}}}, "electrons_in_HSE06": {"gap of GaSb, eV": 0.56, "start": {"iao_charges": {"F257": -0.49, "H258": 0.43, "Ga82": 0.29}, "hirshfeld_spins": {"Ga82": 0.38, "Sb74": 0.13, "Sb73": 0.09}, "localised orbitals over the valence edge of GaSb": [{"eV": -0.18, "spin": "up", "filling": 1.0, "largest_shares": {"Ga82": 0.27, "Sb74": 0.12, "Sb73": 0.08}}, {"eV": 0.84, "spin": "down", "filling": 0.0, "largest_shares": {"Ga82": 0.24, "Sb74": 0.09, "Sb73": 0.07, "O89": 0.04}}]}, "top": {"iao_charges": {"F257": -0.5, "H258": -0.04, "Ga82": 0.53}, "hirshfeld_spins": {"Ga82": 0.21, "Sb73": 0.12, "H258": 0.1, "Ga85": 0.06}, "localised orbitals over the valence edge of GaSb": [{"eV": 0.44, "spin": "up", "filling": 1.0, "largest_shares": {"Ga82": 0.19, "Sb73": 0.11, "H258": 0.09, "Ga85": 0.07}}]}, "end": {"iao_charges": {"F257": -0.49, "H258": -0.12, "Ga82": 0.61}, "hirshfeld_spins": {"Sb74": 0.56}}}, "ends_in_HSE06": {"start": [{"atom": "F257", "bonds_angstrom": {"H258": 0.966}}, {"atom": "H258", "bonds_angstrom": {"F257": 0.966}}, {"atom": "Ga82", "bonds_angstrom": {"O89": 1.878, "Sb74": 2.835, "Sb73": 2.848}, "bond_angles_degrees": [97.8, 111.2, 117.9]}], "end": [{"atom": "F257", "bonds_angstrom": {"Ga82": 1.853, "Al119": 1.93}, "bond_angles_degrees": [145.0]}, {"atom": "H258", "bonds_angstrom": {"Ga85": 1.559}}, {"atom": "Ga82", "bonds_angstrom": {"O89": 1.801, "F257": 1.853, "Sb74": 2.627, "Sb73": 2.643}, "bond_angles_degrees": [100.1, 102.2, 106.5, 106.7, 117.8, 120.9]}]}, "near_atoms_in_HSE06_angstrom": {"start": {"H258": [-0.49, -1.18, 1.72], "Sb74": [0.36, 0.23, -1.59], "Ga82": [-1.53, 1.41, 0.16], "F257": [-0.81, -1.53, 0.88], "O190": [1.96, 1.76, 0.5], "Ga85": [1.76, -1.76, -0.48], "O89": [-2.91, 0.32, 0.83], "O134": [-0.01, -0.7, 3.06], "O97": [2.99, -1.08, 0.79], "Al217": [3.06, 0.64, 1.27], "Al119": [1.36, 3.18, 1.24], "O91": [0.97, -3.4, 0.18], "Al213": [0.72, 0.96, 3.33], "O115": [0.47, 2.67, 2.74], "Ga81": [-3.89, -0.79, -0.28], "Sb75": [-2.5, -2.59, -1.75], "Ga84": [-0.53, -4.1, -0.76], "Al248": [-1.6, -0.83, 3.98], "Al214": [1.15, -2.16, 3.69], "O237": [2.21, -2.89, 2.43], "O155": [-2.51, 0.66, 3.6], "O220": [-2.89, -1.63, 3.08], "O208": [0.37, 4.44, 0.47], "Sb73": [-2.55, 3.37, -1.64], "Al173": [-3.92, -0.11, 2.54], "O235": [-0.41, -3.09, 3.88], "O193": [-3.05, 3.17, 2.63], "Al205": [-0.35, 3.9, 3.72], "Al182": [-0.59, 5.69, 1.18], "O140": [-1.27, 5.11, 2.75]}, "top, those over 0.1 Å from the start": {"H258": [0.0, 0.0, 0.0], "Sb74": [0.49, 0.07, -1.68], "Ga82": [-1.74, 1.38, -0.43], "F257": [-0.56, 2.24, 0.75], "Ga85": [1.9, -1.88, -0.5], "O89": [-2.78, 0.32, 0.67], "Al119": [1.16, 3.05, 1.17], "O91": [0.9, -3.34, 0.25], "O115": [0.58, 2.66, 2.86], "Al248": [-1.53, -0.91, 3.89], "O208": [0.43, 4.56, 0.41], "Sb73": [-2.65, 3.5, -1.77], "Al173": [-3.94, -0.17, 2.65]}, "end, those over 0.1 Å from the start": {"H258": [0.42, -0.89, -0.15], "Sb74": [0.29, 0.58, -2.13], "Ga82": [-1.57, 1.54, -0.54], "F257": [-0.51, 2.28, 0.79], "O190": [2.05, 1.72, 0.46], "Ga85": [1.65, -1.85, -0.13], "O89": [-2.64, 0.43, 0.4], "O97": [3.07, -1.12, 0.86], "Al119": [1.21, 3.05, 1.19], "O91": [0.87, -3.53, 0.34], "O115": [0.62, 2.65, 2.88], "Al248": [-1.51, -0.92, 3.91], "O155": [-2.52, 0.56, 3.62], "O208": [0.48, 4.57, 0.42], "Sb73": [-2.7, 3.55, -1.83], "Al173": [-3.99, -0.24, 2.79], "O140": [-1.26, 4.98, 2.74]}}, "other_routes_in_r²SCAN": ["Its start relaxed to the end's bonds, or most of the way.", "Its end relaxed to quite another structure."], "run_times": ["r²SCAN relaxation in our DFT code (256 atoms): 137 s on 16 vCPUs (AMD EPYC).", "r²SCAN single point with a search for lower states in our DFT code, 5 runs (256 to 257 atoms): 99 to 406 s each on 32 vCPUs (AMD EPYC, Intel Xeon).", "sketches of the reaction's routes from a model of springs: 6 s on 2 vCPUs (AMD EPYC).", "searches for saddles and their ends with a learned potential, and not DFT (257 atoms): 64 s on one shared H100.", "r²SCAN single point in our DFT code, 4 runs (257 atoms): 167 to 406 s each on 16 vCPUs (AMD EPYC, AMD EPYC 9755, Intel Xeon).", "r²SCAN relaxation of a reaction's end in our DFT code, 14 runs (256 to 257 atoms): 293 to 1,730 s each on 16 vCPUs (AMD EPYC, Intel Xeon).", "search of the reaction's routes with the learned potential PET-MAD (257 atoms): 907 s on 16 vCPUs (Intel Xeon).", "r²SCAN elastic band in our DFT code (257 atoms): 11,120 s on 32 vCPUs (Intel Xeon).", "r²SCAN relaxation of a reaction's end in our DFT code (255 atoms): 19 s on one H100.", "r²SCAN single point with a search for lower states in our DFT code (255 atoms): 32 s on one H100.", "HSE06 relaxation in our DFT code (256 atoms): 346 s on 32 vCPUs (AMD EPYC).", "HSE06 single point with a search for lower states in our DFT code (256 atoms): 52 s on one H200.", "HSE06 relaxation of a reaction's end in our DFT code, 4 runs (255 to 257 atoms): 31 to 35 s each on one H100.", "HSE06 elastic band in our DFT code (257 atoms): 898 s on one H100.", "HSE06 single point with a search for lower states in our DFT code, 5 runs (255 to 257 atoms): 49 to 95 s each on one H100.", "HISS single point with a search for lower states in our DFT code, 5 runs (255 to 257 atoms): 66 to 113 s each on one H100.", "HISS single point with a search for lower states in our DFT code (256 atoms): 76 s on one H200.", "RPBE single point with a search for lower states in our DFT code, 4 runs (256 to 257 atoms): 92 to 184 s each on 32 vCPUs (AMD EPYC, Intel Xeon).", "RPBE single point with a search for lower states in our DFT code, 2 runs (255 to 256 atoms): 13 to 20 s each on one H100.", "r²SCAN+rVV10 single point with a search for lower states in our DFT code, 4 runs (256 to 257 atoms): 120 to 637 s each on 32 vCPUs (AMD EPYC, Intel Xeon).", "r²SCAN+rVV10 single point with a search for lower states in our DFT code, 2 runs (255 to 256 atoms): 22 to 28 s each on one H100.", "LC-ωPBE single point with a search for lower states in our DFT code, 6 runs (255 to 257 atoms): 114 to 264 s each on one H100.", "r²SCAN displacements of hydrogen in our DFT code, 3 runs (257 atoms): 410 to 808 s each on 16 vCPUs (AMD EPYC, Intel Xeon 6975P-C)."]}